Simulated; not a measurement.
{"formula": "Ag2CuSbS4", "space_group": "I-42m", "property": "lattice thermal conductivity", "of": {"temperature_K": 600}, "method": {"name": "the phonons' Boltzmann equation with three-phonon, four-phonon and isotope scattering but none by electrons, and wave-like tunnelling between branches, on forces from r²SCAN", "program": "The DFT code, phono3py 4.13 and FourPhonon 1.3, with our own scripts for the force constants", "known_error": "In our tests near 300 K, some in PBEsol, crystals that were too anharmonic for this method or had imaginary modes came out at 0.3 to 4 times the measured value."}, "notes": ["Ag and Cu are ordered here on sites with like surroundings, over which a real sample may mix them at random. The conductivity is the ordered model's. Scattering by disorder is left out, so the disordered alloy's may be several times lower, above all where it mixes unlike masses.", "In r²SCAN the crystal has no gap, or one of under 0.1 eV. Heat that electrons carry, which is most of a good metal's, is left out, and so is their scattering of phonons. In our test, InAs, InSb and black phosphorus, whose calculated gaps are under 0.1 eV, came within 13% of their measured conductivities. Cu, TiC and θ-TaN came within 15% of the lattice's part in published calculations that have that scattering, but W was 4 times as high. Al was about 2 to 3.5 times as high as published even without it. TiN, HfN, TaC and NbC, which were checked for their high values, were 4 to 9 times as high as published lattice parts.", "The supercells' electrons are smeared by 0.2 eV, which weakens any anomaly that comes from the Fermi surface.", "Wavevectors q are in the reciprocal axes of the conventional cell.", "The values leave out spin–orbit coupling.", "The remaining notes are on the crystal's structure and ground state.", "r²SCAN puts Cu's and Ag's filled d levels too high, so such a compound's gap is typically 0.6 to 1.1 eV too narrow, and can close."], "caution": "Some of these results are doubtful; see the notes after them.", "values": {"conductivity_W_per_m_K": null}, "structure": {"cell": {"a": 5.452, "c": 12.05}, "sites": [["Ag", "4d", 0, 0.5, 0.25], ["Cu", "2a", 0, 0, 0], ["Sb", "2b", 0, 0, 0.5], ["S", "8i", 0.2422, 0.2422, 0.1125]], "relaxed_in": "r²SCAN", "starting_structure": "a calculated one from the Alexandria database"}, "ground_state": {"method": "r²SCAN", "program": "dft", "energy_above_hull_meV_per_atom": 33, "magnetic_order": "none"}, "notes_on_the_results": {"notes": ["The conductivity isn't settled, since in displacements as large as thermal motion's at 600 K the cubic forces are 35.8% of the harmonic ones, and we trust force constants of the lattice at rest only up to 30%. The fitted force constants give no imaginary phonon.", "Its phonons' widths are on average 13.8% of their frequencies, where we trust this perturbation theory only up to 8%. Without four-phonon scattering, whose calculated rates are unsure once they are so high, the mean width would be 7.1%. The solution itself came to 0.49 W/(m K), as a mean over directions. That and the figures below may be far off, and count as no values. In our tests, crystals that were too anharmonic mostly came out at 0.4 to 0.9 times their measured conductivities, but CuI at 4 times. The force constants were fitted to the forces in 140 randomly displaced supercells, without the long-range forces of Born charges, which need a gap.", "By direction, the solution came to 0.54 W/(m K) in the plane of a and b, and 0.38 along c.", "The heat capacity is 1.82 MJ/(m³ K). In displacements as large as classical thermal motion's, the cubic forces are 36% of the harmonic ones. The strongest bonds set that figure, which says little of a loosely held atom. Over all the modes, most of which carry little heat, the phonons' widths are on average 13.8% of their frequencies, and would be 7.1% without four-phonon scattering. Four-phonon collisions make 44% of the scattering of those that carry the heat.", "Half of the heat is carried by phonons below 37 cm⁻¹, and nine tenths below 112, in a spectrum that reaches 342 and whose widest gap runs from 133 to 183. Half is carried by free paths of over 2.3 nm, in modes that hold 1.2% of the heat capacity. Half is carried by phonons that are faster than 1.7 km/s, and half by those that live longer than 1.4 ps. These medians follow whichever modes still carry the heat, so more scattering can raise them.", "By frequency, in steps of 25 cm⁻¹ from zero, the shares of the heat are 38, 19, 20, 11, 5, 0, 0, 1 and 2%, with 4% above 225. By branch, counted from the lowest at each wavevector, the first 6 carry 17, 23, 15, 1, 2 and 2%, and the other 18 together 41%.", "These are the 8 modes with the largest shares of the heat on this mesh of 1,210 wavevectors, each with its number of equivalent wavevectors, its frequency, speed and lifetime, and their joint share: branch 2 at q = (1/11, 0, 0), ×4, 13 cm⁻¹, 2.2 km/s, 17 ps, 3.9%; branch 3 at q = (1/11, 0, 0), ×4, 21 cm⁻¹, 3.5 km/s, 6.1 ps, 3.6%; branch 1 at q = (1/11, 0, 0), ×4, 11 cm⁻¹, 1.8 km/s, 21 ps, 3.2%; branch 3 at q = (0, 0, 1/5), ×2, 24 cm⁻¹, 4.2 km/s, 7.6 ps, 3.1%; branch 2 at q = (1/11, 1/11, 0), ×4, 16 cm⁻¹, 2.1 km/s, 18 ps, 3.1%; branch 1 at q = (1/11, 0, 1/5), ×8, 12 cm⁻¹, 1.4 km/s, 16 ps, 2.6%; branch 1 at q = (1/11, 1/11, 0), ×4, 11 cm⁻¹, 1.3 km/s, 37 ps, 2.5%; branch 2 at q = (1/11, 0, 1/5), ×8, 16 cm⁻¹, 1.8 km/s, 8.8 ps, 2.3%. The modes nearest Γ also stand for the longer waves that the mesh misses, so their shares, and those of the lowest frequencies, depend on the mesh. The four-phonon rates are sampled at random, so the lifetime and share of a mode that is scattered mostly that way can be far off.", "It would be 70% higher without four-phonon scattering, the same with one isotope of each element, and the same by relaxation times, which treat every collision as resisting the flow. Tunnelling between modes gives 38% of it, or 0.19 W/(m K), which is left out of the shares of the heat above. Our own correction for the longest sound waves, which phono3py's mesh samples poorly, gives 8% of the conductivity. In grains of 100 nm, whose walls scatter every phonon, it is 0.45 W/(m K), or 92% as much. Of the heat in those grains, tunnelling aside, half is carried below 45 cm⁻¹ and nine tenths below 118, and the lowest three branches carry 50%. With the bulk crystal's tunnelling, the conductivity within such a grain is 0.51 W/(m K) along a, 0.51 along b and 0.35 along c. Tunnelling isn't calculated again for the mean values without four-phonon scattering, with one isotope of each element and in grains, but is held at 0.19 W/(m K).", "By the fitted force constants, the lowest optical mode at Γ is 44 cm⁻¹, moving the atoms mostly perpendicular to c, with 58% of its kinetic energy on Ag, 23% on Cu and 11% on S; and the lowest mode of the waves that double the cell, at q = (1/2, 0, 1/2), is 29 cm⁻¹, moving the atoms mostly perpendicular to c, with 78% of its kinetic energy on Ag and 13% on S. Under 40 cm⁻¹ the fit can be off by tens of cm⁻¹, and can hide a weak instability.", "At 600 K its phonons are strongly damped. Heat then also shifts their frequencies, which is left out, and can change the value by a third or more.", "A separate calculation of its harmonic spectrum, by frozen waves, found no imaginary mode at its own wavevectors."]}, "run_times": {"this_property": ["Drawing of randomly displaced supercells: 1 s on 4 vCPUs (AMD EPYC).", "r²SCAN single point, 144 runs: from 13 s (24 atoms, 32 k-points) to 58 s (40 atoms, 32 k-points) on 16 vCPUs, summing to 58 min.", "phono3py and FourPhonon, phonon Boltzmann transport with three-phonon scattering and randomly sampled four-phonon processes, after a fit of force constants to given forces (8 atoms, 1,210 three-phonon q-points): 3.5 min on 16 vCPUs (AMD EPYC).", "Together these used 17 vCPU-hours."]}}